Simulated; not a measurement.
{"formula": "HgVBr2", "space_group": "P2/c", "property": "effective masses", "method": {"name": "r²SCAN+U+rVV10 without spin–orbit coupling or phonons, as the bare bands' conductivity masses, averaged over each edge's carriers at 300 K", "program": "The DFT code and BoltzTraP2 26.3.1", "known_error": "We have no test on magnets, whose masses depend strongly on the functional and the U."}, "notes": ["The layers lie in the bc plane.", "A carrier's mass is the harmonic mean over directions.", "The distance to the next band is the least at one k-point, among the states within 0.1 eV of the edge.", "Spin–orbit coupling on its heavy atoms can change the masses markedly.", "The moments are held in their order, which a real crystal may have lost at 300 K. Another order, even of nearly the same energy, can halve or double a heavy mass.", "These masses can depend strongly on the U, and with the same U two codes differed by a quarter in one of our tests. Real carriers in such a crystal may hop as small polarons, which are left out.", "The remaining notes are on the crystal's structure and ground state.", "In our tests on five chlorides and bromides, the gap in r²SCAN with a U was up to 1.5 eV too narrow.", "With spin–orbit coupling a gap in r²SCAN+U+rVV10 is usually too narrow, so it needn't be nearer the real one than the gap without.", "r²SCAN+U+rVV10 can choose the wrong magnetic order, or give one to a crystal that really has none."], "values": {"electron_mass_mₑ": 0.38, "electron_masses_by_direction_mₑ": {"along c": 0.25, "along b": 0.31, "along a": 1.5}, "electron_mass_within_layers_mₑ": 0.27, "electron_density_of_states_mass_mₑ": 0.99, "effective_density_of_conduction_states_at_300_K_per_cm3": 2.5e+19, "distance_to_the_next_conduction_band_of_its_spin_eV": 0.0, "hole_mass_mₑ": 0.87, "hole_masses_by_direction_mₑ": {"along b": 0.58, "along c": 0.65, "along a": 5.2}, "hole_mass_within_layers_mₑ": 0.61, "hole_density_of_states_mass_mₑ": 1.7, "effective_density_of_valence_states_at_300_K_per_cm3": 5.7e+19, "distance_to_the_next_valence_band_of_its_spin_eV": 0.1}, "structure": {"cell": {"a": 9.355, "b": 3.698, "c": 6.467, "beta": 90.13}, "sites": [["Hg", "2e", 0, 0.243, 0.25], ["V", "2f", 0.5, 0.24, 0.25], ["Br", "4g", 0.3366, 0.258, 0.5812]], "relaxed_in": "r²SCAN+U+rVV10 (U = 1 eV on V)", "starting_structure": "a calculated one from the Alexandria database"}, "ground_state": {"method": "r²SCAN+U+rVV10", "program": "dft", "energy_above_hull_meV_per_atom": 68, "magnetic_order": "antiferromagnetic"}, "notes_on_the_results": {"notes": ["The magnetic cell is twice as large as the crystal's primitive cell. That folds the bands, so the next band can be the same one, brought from another wavevector.", "The remaining notes are on the crystal's structure and ground state.", "The crystal's relaxation began in space group R-3m with 4 atoms in the primitive cell, and didn't keep that symmetry."]}, "run_times": {"this_property": ["r²SCAN+U+rVV10 single point with band energies, 6 runs (16 atoms, 128 k-points, spin-polarised): from 48 s (bands at 44 k-points) to 4.5 min (bands at 320 k-points) on 16 vCPUs (Intel Xeon), summing to 14 min.", "BoltzTraP2, band interpolation and Boltzmann transport (16 atoms, 20 bands, 732 irreducible k-points): 54 s on 4 vCPUs (AMD EPYC).", "Together these used 3.7 vCPU-hours."]}}